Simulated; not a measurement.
{"series": "Core levels after adsorption of the hydrides of Ge, As, Se and Br on amorphous HfO₂ with 6.7 F per nm²", "what_changes": "the element", "about": "These values are gathered from the members' own records, and the series may have further members that aren't given here. A pair of members is compared in the methods that have both. The methods disagree on it if two put it in opposite orders, each by more than any stated margin, and it's otherwise too close to tell if one is within that margin. Signs are counted likewise. A percentage is null where the mean size is within the margin. Agreement between methods doesn't show that they're right.", "quantities": [{"quantity": "shift of the named atom's line from the free molecule's, in eV", "methods_and_checks": ["Plane-wave PAW DFT in VASP 6.6.1, as the difference of total energies with and without a core hole, corrected on a surface for the hole's periodic images. Each functional takes the same structure, which r²SCAN+rVV10 in our DFT code relaxed, mostly from a learned potential's proposal. Each element's binding energies are tied to one measured line, so the functionals' agreement on their size shows little, and it's their changes between members that test them. The runs have a frozen core, and on our test molecules r²SCAN's 2p shifts of Al, Si, P and S were on average 6 to 7% larger than all-electron PySCF's, by up to 0.6 eV, and some metals' were off by as large a share or more. A small shift whose initial- and final-state parts nearly cancel can be off by a larger one. A member with unlike atoms of an element gives the sort that its note names. Unless the quantity names an element, that atom can be of another element from one member to the next, as the one that binds comes first. Outside metals each face has its own zero, its vacuum level, so a change of binding energy between faces includes that of their potentials, and spectra wouldn't show it as it stands. Members can differ in their site and coverage, and their own records have the known errors."], "members": [{"member": "AsH3", "note": "3d5/2 of As in AsH3, bonded to 3 H, and to Hf of the surface; counted from free AsH3's As bonded to 3 H; its sort is unchecked against measurements", "r²SCAN": 0.1, "HSE06": 0.16, "PBEsol": 0.04}, {"member": "HBr", "note": "3d5/2 of Br in HBr, bonded to H, and to Hf of the surface; counted from free HBr's Br bonded to H; its sort is unchecked against measurements", "r²SCAN": -1.6, "HSE06": -1.54, "PBEsol": -1.62}], "agreement": {"margin": 0.1, "all methods": {"on_each_member's_sign": {"agree": 1, "disagree": 0, "too_close_to_tell": 1}, "on_each_pair's_order": {"agree": 1, "disagree": 0}}, "HSE06 against r²SCAN": {"on_each_member's_sign": {"agree": 1, "disagree": 0, "too_close_to_tell": 1}, "on_each_pair's_order": {"agree": 1, "disagree": 0}, "mean_difference": 0.06, "mean_absolute_difference_as_percent_of_the_mean_size": 7.1, "mean_absolute_difference_in_changes_between_members_as_percent_of_their_mean_size": 0.0}, "PBEsol against r²SCAN": {"on_each_member's_sign": {"agree": 1, "disagree": 0, "too_close_to_tell": 1}, "on_each_pair's_order": {"agree": 1, "disagree": 0}, "mean_difference": -0.04, "mean_absolute_difference_as_percent_of_the_mean_size": 4.7, "mean_absolute_difference_in_changes_between_members_as_percent_of_their_mean_size": 2.4}}}, {"quantity": "shift from the substrate's own line, of a surface atom that the species has changed, in eV", "methods_and_checks": ["Plane-wave PAW DFT in VASP 6.6.1, as the difference of total energies with and without a core hole, corrected on a surface for the hole's periodic images. Each functional takes the same structure, which r²SCAN+rVV10 in our DFT code relaxed, mostly from a learned potential's proposal. Each element's binding energies are tied to one measured line, so the functionals' agreement on their size shows little, and it's their changes between members that test them. The runs have a frozen core, and on our test molecules r²SCAN's 2p shifts of Al, Si, P and S were on average 6 to 7% larger than all-electron PySCF's, by up to 0.6 eV, and some metals' were off by as large a share or more. A small shift whose initial- and final-state parts nearly cancel can be off by a larger one. A member with unlike atoms of an element gives the sort that its note names. Unless the quantity names an element, that atom can be of another element from one member to the next, as the one that binds comes first. Outside metals each face has its own zero, its vacuum level, so a change of binding energy between faces includes that of their potentials, and spectra wouldn't show it as it stands. Members can differ in their site and coverage, and their own records have the known errors."], "members": [{"member": "AsH3", "note": "4f7/2 of surface Hf bonded to 3 O and 3 F, and to As of the species; its sort is unchecked against measurements", "r²SCAN": 0.61, "HSE06": 0.63, "PBEsol": 0.58}, {"member": "HBr", "note": "4f7/2 of surface Hf bonded to 3 O and 3 F, and to Br of the species; its sort is unchecked against measurements", "r²SCAN": 0.69, "HSE06": 0.72, "PBEsol": 0.64}], "agreement": {"margin": 0.1, "all methods": {"on_each_member's_sign": {"agree": 2, "disagree": 0}, "on_each_pair's_order": {"agree": 0, "disagree": 0, "too_close_to_tell": 1}}, "HSE06 against r²SCAN": {"on_each_member's_sign": {"agree": 2, "disagree": 0}, "on_each_pair's_order": {"agree": 0, "disagree": 0, "too_close_to_tell": 1}, "mean_difference": 0.025, "mean_absolute_difference_as_percent_of_the_mean_size": 3.8, "mean_absolute_difference_in_changes_between_members_as_percent_of_their_mean_size": null}, "PBEsol against r²SCAN": {"on_each_member's_sign": {"agree": 2, "disagree": 0}, "on_each_pair's_order": {"agree": 0, "disagree": 0, "too_close_to_tell": 1}, "mean_difference": -0.04, "mean_absolute_difference_as_percent_of_the_mean_size": 6.2, "mean_absolute_difference_in_changes_between_members_as_percent_of_their_mean_size": null}}}]}